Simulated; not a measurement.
{"conductor": "Ag (fcc)", "boundary": "Σ3 (771)/(113)[1-10] asymmetric tilt boundary", "disorientation_deg": 60.0, "series": ["The resistance of grain boundaries in Ag (fcc): the misorientation of the (111) twin, on other planes through [1-10]", "The resistance of the Σ3 (771)/(113)[1-10] asymmetric tilt boundary in cubic conductors"], "method": "Landauer transmission at zero bias between two semi-infinite perfect crystals, from plane-wave PAW DFT in our DFT code, in r²SCAN, PBEsol and LAK (the meta-GGA of Lebeda, Aschebrock and Kümmel), all on one structure. The junction's potential comes from a slab of 137 atoms, with about 15 Å or more of each crystal, k-points that span 38 Å or more, a Gaussian smearing of 0.1 eV and no search for lower electronic states. Each crystal's potential comes from a bulk run of its own. The plane waves fade out smoothly around 420 eV in r²SCAN, 330 eV in PBEsol and 570 eV in LAK. The conductance per area, G, is averaged over the electrons' energies at 300 K, with the atoms at rest, and is summed over 2,168 inequivalent k-points in r²SCAN, which the program refined. With G₁ and G₂ the perfect crystals' ballistic conductances, the specific resistance is 1/G − (1/G₁ + 1/G₂)/2, a formula that takes the arriving electrons' directions to be randomised. 1 fΩ m² is 10⁻¹⁵ Ω m². In r²SCAN, PBEsol and LAK we left out the program's second self-consistent run, at 300 K and on refined k-points.", "structure_found_by": "The clean boundary is flat, ordered and at 0 K. 918 trials on interatomic potentials, ranked by the learned potential PET-MAD, proposed its forms. r²SCAN relaxed the best in a periodic bicrystal, whose boundaries are about 14 Å apart, and this is the lowest that ended soundly, or the simplest that ties with it. It was then set between two perfect crystals at r²SCAN's lattice, which were held at the offset of that bicrystal's grains, and r²SCAN relaxed the 27 Å between them again, in a slab with about 7 Å or more of each.", "tests": "On 15 ordered grain boundaries in 11 conductors, 25 Å of each crystal in the slab changed the resistance by at most 0.5%. Relaxing a region about 10 Å thicker around each of those boundaries changed its resistance by at most 2%. As a second code, SIESTA with TBtrans repeated 200 of our smaller ordered boundaries in PBEsol, on the same structures and by the same formula. Of those, 95 had a guest, and 183 were drawn at random. It gave no result on 2 more. Our DFT code's whole resistance differed from SIESTA's by a median 1.3%, and by at most 20%.", "lab_check": "This method missed its lab check. As a share of what measured polycrystals show for each boundary crossed, which is itself uncertain by up to twofold, the median resistance of clean coincidence boundaries was about 90% in Al, 20% in Cu and 20% in Ni. Against less certain measurements it was about 50% in Au and 80% in Mo. Aluminium's coherent twin resisted 9 times as much as in its one measurement, in each of two programs. Earlier studies by this method missed too, as real boundaries in bulk metals resisted more than the calculated ones.", "results": {"r²SCAN": {"specific_resistance_fOhm_m2": 0.0885, "conductance_per_fOhm_m2": 0.8239, "perfect_crystal's_ballistic_conductance_per_fOhm_m2": {"lower grain": 0.906, "upper grain": 0.872}, "percent_of_channels_reflected": {"lower grain": 9.03, "upper grain": 5.55}, "percent_that_must_reflect_for_want_of_a_channel_at_the_same_wavevector_of_this_cell": {"lower grain": 6.0, "upper grain": 2.0}, "program's_estimate_of_the_k_sum's_error_in_the_conductance_percent": 0.4}, "PBEsol": {"specific_resistance_fOhm_m2": 0.0956, "conductance_per_fOhm_m2": 0.8164, "perfect_crystal's_ballistic_conductance_per_fOhm_m2": {"lower grain": 0.902, "upper grain": 0.869}, "percent_of_channels_reflected": {"lower grain": 9.51, "upper grain": 6.09}, "percent_that_must_reflect_for_want_of_a_channel_at_the_same_wavevector_of_this_cell": {"lower grain": 6.0, "upper grain": 3.0}, "program's_estimate_of_the_k_sum's_error_in_the_conductance_percent": 0.4}, "LAK": {"specific_resistance_fOhm_m2": 0.0877, "conductance_per_fOhm_m2": 0.8248, "perfect_crystal's_ballistic_conductance_per_fOhm_m2": {"lower grain": 0.906, "upper grain": 0.872}, "percent_of_channels_reflected": {"lower grain": 9.0, "upper grain": 5.46}, "percent_that_must_reflect_for_want_of_a_channel_at_the_same_wavevector_of_this_cell": {"lower grain": 6.0, "upper grain": 2.0}, "program's_estimate_of_the_k_sum's_error_in_the_conductance_percent": 0.3}}, "range_across_methods_as_percent_of_their_mean": 8.7, "resistivity_that_one_such_boundary_across_a_line_every_10_nm_would_add_uOhm_cm": {"r²SCAN": 0.885, "PBEsol": 0.956, "LAK": 0.877}, "copper_calculated_likewise": {"boundary": "Σ3 (771)/(113)[1-10] asymmetric tilt boundary", "specific_resistance_fOhm_m2": {"r²SCAN": 0.0963, "PBEsol": 0.095, "LAK": 0.1}, "this_boundary's_over_that": {"r²SCAN": 0.92, "PBEsol": 1.0, "LAK": 0.88}}, "the_boundary": {"about": "In r²SCAN, for the clean boundary in the periodic bicrystal. A bond joins atoms within 3.5 Å. An atom is disturbed if its neighbours lie, as a root mean square, over a tenth of the shortest bond from their places in either grain. So small an energy is sensitive to the k-points. ", "lattice_constants_A": [4.105, 4.105, 4.105], "energy_J_m2": 0.242, "excess_volume_A3_per_A2": 0.14, "repeat's_area_A2": 41.9, "the_boundary's_plane_is": "no mirror or glide plane", "disturbed_atoms_per_nm2": 23.9, "net_bonds_missing_per_nm2": 2.4, "shortest_distances_A": {"bicrystal": {"Ag–Ag": 2.79}, "bulk": {"Ag–Ag": 2.9}}}, "its_electrons": {"method": "r²SCAN", "percent_reflected_at_0.15_eV_below_the_Fermi_level_at_it_and_0.15_eV_above": [6.7, 7.3, 8.2], "least_and_most_Bader_charge_e": {"between_the_crystals": {"Ag": [-0.02, 0.01]}, "in_the_lower_crystal": {"Ag": 0.0}}}, "structure": {"repeat_in_the_plane_A": [[2.9027, 0.0, 0.0], [1.4514, 14.4408, 0.0]], "lower_crystal": {"fills_the_heights_below_A": 0.804, "vectors_A": [[-2.9027, 0.0, 0.0], [-1.4514, -14.4408, 0.0], [0.0, -4.0843, 0.4126]], "atoms_A": [["Ag", 2.177, 7.22, 7.199]]}, "atoms_between_A": [["Ag", 2.178, 10.722, 1.013], ["Ag", 2.179, 6.636, 1.422], ["Ag", 2.179, 2.556, 1.834], ["Ag", 3.631, 12.912, 2.249], ["Ag", 3.632, 8.82, 2.665], ["Ag", 0.73, 4.742, 3.076], ["Ag", 0.731, 0.67, 3.488], ["Ag", 2.182, 11.006, 3.896], ["Ag", 2.184, 6.917, 4.314], ["Ag", 2.185, 2.863, 4.728], ["Ag", 3.636, 13.212, 5.123], ["Ag", 3.637, 9.085, 5.553], ["Ag", 0.736, 5.034, 5.979], ["Ag", 0.737, 0.989, 6.369], ["Ag", 2.188, 11.281, 6.752], ["Ag", 2.19, 7.181, 7.227], ["Ag", 2.19, 3.185, 7.643], ["Ag", 3.642, 13.513, 7.971], ["Ag", 3.642, 9.334, 8.426], ["Ag", 0.74, 5.352, 8.938], ["Ag", 0.74, 1.29, 9.245], ["Ag", 2.192, 11.558, 9.571], ["Ag", 2.193, 7.449, 10.221], ["Ag", 2.193, 3.526, 10.569], ["Ag", 3.644, 13.73, 10.799], ["Ag", 3.645, 9.661, 11.245], ["Ag", 0.743, 1.44, 12.062], ["Ag", 0.743, 5.814, 12.123], ["Ag", 2.196, 11.762, 12.424], ["Ag", 2.195, 8.427, 13.333], ["Ag", 2.195, 3.567, 13.36], ["Ag", 3.648, 13.84, 13.649], ["Ag", 3.648, 10.776, 14.655], ["Ag", 2.197, 6.003, 14.72], ["Ag", 0.747, 1.478, 14.894], ["Ag", 3.649, 8.228, 15.9], ["Ag", 2.199, 13.027, 15.967], ["Ag", 2.2, 3.534, 16.169], ["Ag", 2.199, 10.422, 17.167], ["Ag", 0.749, 5.701, 17.261], ["Ag", 2.2, 0.79, 17.271], ["Ag", 2.201, 7.858, 18.452], ["Ag", 3.652, 12.61, 18.453], ["Ag", 0.751, 2.991, 18.558], ["Ag", 3.654, 10.021, 19.689], ["Ag", 2.203, 5.207, 19.722], ["Ag", 0.751, 0.358, 19.735], ["Ag", 0.753, 7.395, 20.935], ["Ag", 2.204, 12.192, 20.947], ["Ag", 2.204, 2.559, 20.992], ["Ag", 3.657, 14.376, 22.211], ["Ag", 0.755, 4.762, 22.195], ["Ag", 2.206, 9.576, 22.179], ["Ag", 0.756, 2.13, 23.449], ["Ag", 2.208, 6.952, 23.413], ["Ag", 3.659, 11.757, 23.427], ["Ag", 2.21, 4.324, 24.668], ["Ag", 3.662, 9.132, 24.659], ["Ag", 2.21, 13.941, 24.679], ["Ag", 0.761, 6.51, 25.894], ["Ag", 2.213, 11.314, 25.899], ["Ag", 2.212, 1.691, 25.909], ["Ag", 2.215, 8.69, 27.139], ["Ag", 3.666, 13.501, 27.146], ["Ag", 0.763, 3.88, 27.142]], "upper_crystal": {"fills_the_heights_above_A": 27.758, "vectors_A": [[2.9027, 0.0, 0.0], [-1.4514, 4.8136, 0.0], [-1.4514, 2.188, 1.2377]], "atoms_A": [["Ag", 0.767, -2.251, 20.951]]}}, "run_times": ["r²SCAN relaxation between two leads, in our DFT code (100 atoms): 24 s on one H100.", "r²SCAN transmission in our DFT code (137 atoms): 339 s on one H100.", "PBEsol transmission in our DFT code (137 atoms): 291 s on one H100.", "LAK transmission in our DFT code (137 atoms): 537 s on one H100."]}